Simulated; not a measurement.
{"formula": "SrZrF6", "space_group": "R-3m", "property": "refractive index and optical absorption", "method": {"name": "r²SCAN by independent particles, moved to HSE06's gap, without excitons, local fields, phonons or spin–orbit coupling", "program": "dft", "known_error": "In our tests on 54 crystals with direct gaps over 1.2 eV, it missed the refractive index measured below the gap by 3% on average, while Abbe numbers were about a quarter too high, and absorption near the edge was often only half the measured."}, "notes": ["The onsets rest on HSE06's gap, which is too narrow in such halides, and leave out excitons, which lower a real edge and so take back part of that error. In our tests on five, that gap lay from 1.5 eV under the measured edge of absorption to 0.3 above it.", "The remaining notes are on the crystal's structure and ground state.", "The gap of a halide in r²SCAN is typically 25 to 35% too narrow, by our tests."], "caution": "The crystal's structure or ground state is in some doubt; see the notes after the results.", "structure": {"cell": {"a": 7.281, "c": 7.406}, "sites": [["Sr", "3a", 0, 0, 0], ["Zr", "3b", 0, 0, 0.5], ["F", "18h", 0.1244, 0.8756, 0.6695]], "relaxed_in": "r²SCAN", "starting_structure": "a guess, made by putting other elements into a known structure and scaling its cell"}, "values": {"refractive_index_at_long_wavelengths": 1.52, "electronic_permittivity": 2.31, "refractive_index_at_589_nm": 1.53, "refractive_index_at_589_nm_by_polarisation": {"across c": 1.52, "along c": 1.55}, "birefringence_at_long_wavelengths": 0.029, "birefringence_at_589_nm": 0.03, "abbe_number": 84, "onset_of_direct_absorption_at_1_per_μm_eV": 8.81, "onset_above_band_gap_eV": 0.2, "onset_of_direct_absorption_at_10_per_μm_eV": 8.93, "direct_absorption_at_589_nm_per_μm": 0, "efficiency_of_an_ideal_solar_cell_0.5_μm_thick_by_direct_absorption_percent": 0.0}, "ground_state": {"method": "r²SCAN", "program": "dft", "energy_above_hull_meV_per_atom": 93, "magnetic_order": "none"}, "notes_on_the_results": {"notes": ["Every transition is moved up by 1.52 eV, which makes the least direct gap 8.61 eV, as in HSE06. That is also its band gap.", "The transition across r²SCAN's least direct gap, at Γ, is forbidden or nearly so: its Kane energy 2|p|²/m is under 0.01 eV. The first transition at that point whose mean Kane energy is 1 eV or more lies 0.75 eV higher.", "The polarisations' onsets lie close together: their spread, from where one reaches 1 per μm to where all do, is 0.06 eV.", "Up to 16 eV, the mean ε₂, smoothed by 0.1 eV, has peaks of 2.7 at 10.1 eV and 3.5 at 13.1 eV.", "The remaining notes are on the crystal's structure and ground state.", "The crystal lies 93 meV per atom above another structure of this formula, one from the Materials Project in space group Cmme."]}, "run_times": {"this_property": ["HSE06 single point with band energies (8 atoms, 54 k-points, bands at 2 k-points): 9 s on 16 vCPUs (AMD EPYC).", "r²SCAN single point with independent-particle optics (8 atoms, 175 k-points, 71 bands, k·p interpolation between the k-points): 53 s on 4 vCPUs (Intel Xeon).", "r²SCAN single point with independent-particle optics (8 atoms, 175 k-points, 1 k-point for the optics, 29 empty bands): 8 s on 4 vCPUs (AMD EPYC).", "Together these used 6.5 vCPU-minutes."]}}